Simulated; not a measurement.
{"formula": "BiTiTaO6", "space_group": "P-31c", "property": "lattice thermal conductivity", "of": {"temperature_K": 300}, "method": {"name": "harmonic phonons by finite displacements in r²SCAN", "program": "Our DFT code for the forces and phonopy 4.13 for the interpolation, with our own scripts for the force constants and sums", "known_error": "In our tests of r²SCAN, 11 of 136 crystals with a measured structure had an imaginary mode, and in 7 crystals whose lowest mode was at 20i to 73i cm⁻¹, VASP's lay within 9 cm⁻¹ of it."}, "notes": ["The vibrations are calculated without spin–orbit coupling, which can shift them with such heavy atoms.", "The remaining notes are on the crystal's structure and ground state.", "With spin–orbit coupling a gap in r²SCAN is usually too narrow, so it needn't be nearer the real one than the gap without."], "caution": "Some of these results are doubtful; see the notes after them.", "values": {"conductivity_W_per_m_K": null}, "structure": {"cell": {"a": 5.217, "c": 9.897}, "sites": [["Bi", "2b", 0, 0, 0], ["Ti", "2c", "1/3", "2/3", 0.25], ["Ta", "2d", "2/3", "1/3", 0.25], ["O", "12i", 0.0032, 0.3707, 0.1413]], "relaxed_in": "r²SCAN", "starting_structure": "a calculated one from the Alexandria database"}, "ground_state": {"method": "r²SCAN", "program": "our DFT code", "energy_above_hull_meV_per_atom": 21, "magnetic_order": "none"}, "notes_on_the_results": {"notes": ["No conductivity was calculated, since the Boltzmann equation needs every phonon to be real.", "There are imaginary modes at 1 of the 4 wavevectors that were calculated. The lowest calculated mode is 16i cm⁻¹ at Γ. It has 69% of its kinetic energy on Ta and 30% on Ti, and moves the atoms mostly along c. Ti moves furthest. So the crystal would probably distort at 0 K, unless zero-point motion prevents it. Heat can make such a structure stable, which harmonic phonons can't show.", "The remaining notes are on the crystal's structure and ground state.", "Without spin–orbit coupling, a wide gap in r²SCAN of an oxide of Bi is typically within about 10% of the measured edge of absorption."]}, "run_times": {"this_property": ["Our DFT code, r²SCAN single point (18 atoms, 144 k-points): 19 s on 4 vCPUs (AMD EPYC).", "Our DFT code, r²SCAN single point, 47 runs: from 15 s (18 atoms, 144 k-points) to 47 s (36 atoms, 72 k-points) on 16 vCPUs (AMD EPYC), summing to 25 min.", "Our DFT code, r²SCAN DFPT permittivity and Born charges with their ground state (18 atoms, 75 k-points, further k-points of its own for the field's response): 19 s on 16 vCPUs (AMD EPYC).", "phonopy, phonon spectrum and thermal properties from given force constants (18 atoms): 6 s on 4 vCPUs (AMD EPYC).", "phonopy, phonon density of states from given force constants (18 atoms): 4 s on 4 vCPUs (AMD EPYC).", "Together these used 6.7 vCPU-hours."]}}